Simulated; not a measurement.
{"formula": "CaYGa2Al2", "space_group": "P-3m1", "property": "relaxed structure and formation energy", "method": {"name": "r²SCAN", "program": "dft", "known_error": "On alloys and other crystals with few anions or none in our tests, it missed measured formation enthalpies by 0.05 eV per atom and volumes by 1.5% on average. Its competing phases and elements may have used any of our builds. Put on one zero, their energies agreed within 0.13 meV per atom in nine of ten, but about one magnetic run in fifty ended in another state."}, "notes": ["A learned potential took the relaxation's first steps, and DFT finished it. No distortion of lower symmetry was looked for, except any that an order of spins or orbitals brings, so the crystal may be unstable against one.", "The hull is built from a list of measured and predicted phases of these elements, in the same method. Most of those were relaxed by a learned potential and then loosely by DFT, which in a few left the potential's cell as it was.", "In our tests the cohesive energies of 22 transition metals missed by 0.4 eV per atom on average, and a compound carries its elements' errors in proportion.", "The states at the Fermi level are averaged over about 0.1 eV.", "Our list of phases has no other structure of this formula, so none was compared."], "values": {"formation_energy_eV_per_atom": -0.542, "energy_above_hull_meV_per_atom": 49, "cohesive_energy_eV_per_atom": 3.72, "band_gap_eV": 0.0, "states_at_fermi_level_per_eV_per_atom": 0.32, "unenhanced_sommerfeld_coefficient_mJ_per_K2_per_mol_of_atoms": 0.76, "density_g_per_cm3": 3.93, "volume_Å3_per_atom": 22.68, "magnetic_order": "none", "dimensions_of_bonding": 3, "is_polar": false, "nearest_neighbours_Å": {"Ga–Al": 2.47, "Y–Ga": 3.18, "Ca–Al": 3.35}, "neighbours": {"Ca": "6 Al at 3.35 Å and 6 Ga at 3.37 Å", "Y": "6 Ga at 3.18 Å and 6 Al at 3.20 Å", "Ga": "3 Al at 2.47 Å, 3 Y at 3.18 Å and 3 Ca at 3.37 Å", "Al": "3 Ga at 2.47 Å, 3 Y at 3.20 Å and 3 Ca at 3.35 Å"}, "lowest_mixture_of_other_formulas": [{"formula": "YAl2", "space_group": "Fd-3m", "share_of_atoms": 0.5, "formation_energy_eV_per_atom": -0.581, "structure_is_from": "the Materials Project"}, {"formula": "CaGa2", "space_group": "P6_3/mmc", "share_of_atoms": 0.5, "formation_energy_eV_per_atom": -0.601, "structure_is_from": "the Materials Project"}], "energy_above_that_mixture_meV_per_atom": 49}, "structure": {"cell": {"a": 4.271, "c": 8.617}, "sites": [["Ca", "1a", 0, 0, 0], ["Y", "1b", 0, 0, 0.5], ["Ga", "2d", "1/3", "2/3", 0.2667], ["Al", "2d", "1/3", "2/3", 0.7365]], "relaxed_in": "r²SCAN", "before_relaxation": {"source": "a calculated one from the Alexandria database", "space_group": "P-3m1", "cell": {"a": 4.39, "c": 7.948}, "sites": [["Ca", "1a", 0, 0, 0], ["Y", "1b", 0, 0, 0.5], ["Ga", "2d", "1/3", "2/3", 0.264], ["Al", "2d", "1/3", "2/3", 0.736]]}}, "notes_on_the_results": {"notes": ["The formation energy is relative to fcc Ca, hcp Y (ferromagnetic in r²SCAN, unlike the real metal; the moments lower that metal by about 40 meV per Y atom), α-Ga and fcc Al.", "No lower state came from starting with parallel or opposed spins. The first, coarse run had moments, which died in the relaxation."]}, "run_times": {"relaxation_and_ground_state": ["The learned potential PET-MAD, first guess at the structure, which DFT may not use (6 atoms): 14 s on 4 vCPUs (AMD EPYC).", "r²SCAN single point, 7 runs: from 6 s (6 atoms, 243 k-points, light settings) to 15 s (6 atoms, 882 k-points) on 4 vCPUs (AMD EPYC), summing to 71 s.", "r²SCAN single point, 2 runs (12 atoms, 128 k-points, spin-polarised, light settings): 8 to 9 s each on 16 vCPUs (AMD EPYC).", "r²SCAN relaxation, 2 runs (6 atoms, 375 k-points, spin-polarised, 5 steps): 10 to 14 s each on 16 vCPUs (AMD EPYC).", "r²SCAN single point with band energies (6 atoms, 405 k-points, bands at 208 k-points): 15 s on 4 vCPUs (AMD EPYC).", "Together these used 18 vCPU-minutes."]}}